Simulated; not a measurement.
{"formula": "WO3", "space_group": "P2_1/c", "property": "relaxed structure and ground state", "method": {"name": "r²SCAN", "program": "VASP 6.6.1", "in_general": "The crystal is relaxed with density functional theory in VASP, a plane-wave PAW code, using r²SCAN, a meta-GGA functional, with spin. DFT starts from a learned potential's guess (PET-MAD or PET-OMat) where that lies near the starting structure, and from the starting structure too where the guess goes far. A few collinear magnetic orders are tried wherever a moment survives, and the relaxation keeps the starting symmetry unless such an order lowers it. All this is at 0 K, for perfectly ordered crystals, without zero-point energy, spin–orbit coupling, a Hubbard U or long-range dispersion forces. VASP gives the energies, forces and stresses, and our own optimiser moves the atoms and the cell, with the stress corrected for the finite cutoff."}, "values": {"volume_Å3_per_atom": 13.38, "density_g_per_cm3": 7.19, "formation_energy_eV_per_atom": -2.316, "cohesive_energy_eV_per_atom": 6.42, "band_gap_eV": 1.97, "least_direct_gap_eV": 1.97, "magnetic_order": "none"}, "structure": {"cell": {"a": 7.353, "b": 7.53, "c": 10.601, "beta": 133.18}, "sites": [["W", "4e", 0.0343, 0.0277, 0.2804], ["W", "4e", 0.4707, 0.5231, 0.7172], ["O", "4e", 0.023, 0.2412, 0.7341], ["O", "4e", 0.2134, 0.013, 0.995], ["O", "4e", 0.224, 0.0353, 0.5058], ["O", "4e", 0.2786, 0.5351, 0.2791], ["O", "4e", 0.2807, 0.5347, 0.7809], ["O", "4e", 0.5029, 0.7409, 0.2199]], "relaxed_in": "r²SCAN", "starting_structure": "a measured one from the Crystallography Open Database", "before_relaxation": {"space_group": "P2_1/c", "cell": {"a": 7.306, "b": 7.54, "c": 10.527, "beta": 133.06}, "sites": [["W", "4e", 0.0269, 0.0353, 0.2807], ["W", "4e", 0.4606, 0.5269, 0.7141], ["O", "4e", 0.0219, 0.2432, 0.7318], ["O", "4e", 0.2088, 0.016, 0.9944], ["O", "4e", 0.2219, 0.0383, 0.5046], ["O", "4e", 0.2813, 0.5364, 0.2839], ["O", "4e", 0.2919, 0.535, 0.7894], ["O", "4e", 0.4992, 0.7395, 0.2152]]}}, "measured": ["Measured at an unlisted temperature: a = 7.306 Å, b = 7.540 Å, c = 10.527 Å and β = 133.06° (Loopstra and Rietveld, Acta Crystallographica B 25, 1420, 1969; COD 2106382). The relaxed volume is 1.0% larger. In the measured cell, the relaxed fractional coordinates put every atom within 0.08 Å of its measured place."], "notes_on_the_results": {"notes": ["Relaxed WO₃: space group P2_1/c, 32 atoms in the primitive cell, 13.38 Å³ per atom, 7.19 g/cm³", "Neighbours: W1 and W2 have 6 O at 1.76 to 2.16 Å [WO₆ octahedron, uneven bonds, angles 80 to 101°]. O1, O2, O3 and O6 have 2 W (1 at 1.76 to 1.79 and 1 at 2.05 to 2.16 Å) (158 to 165° apart). O4 and O5 have 2 W at 1.87 to 1.93 Å (157 to 160° apart). The shortest W–W distance is 3.72 Å.", "The strongest bonds, judged by their lengths, form a three-dimensional network, which would be layers without the W–O bonds of 2.16 Å or more.", "DFT ends in this structure both from the starting structure and from a learned potential's guess.", "Formation energy: −2.316 eV per atom, from bcc W (space group Im-3m) and O₂ molecules.", "Cohesive energy: 6.42 eV per atom, from free atoms. The elements' own are W 7.98, O 2.81. These all leave out spin–orbit coupling, which usually lowers a free atom's energy more than a bound one's, and so would probably lower the crystal's cohesive energy by up to about 0.09 eV per atom.", "Magnetism: no moments survive from a start with parallel spins.", "Band gap (r²SCAN): 1.97 eV, direct, at Γ."]}, "run_times": {"this_calculation": ["The learned potential PET-MAD, first guess at the structure, which DFT may not use (32 atoms): 19 s on 4 vCPUs (Intel Xeon).", "VASP, r²SCAN single point, 3 runs (32 atoms): from 3.4 min (16 k-points, spin-polarised, light settings) to 4.1 min (48 k-points) on 16 vCPUs, summing to 11 min.", "The learned potential PET-OMat, finite-difference Hessian to precondition DFT's relaxation, 2 runs (32 atoms): 13 s each on 4 vCPUs (Intel Xeon).", "VASP, r²SCAN relaxation, 2 runs (32 atoms): 12 min (8 k-points, 9 steps) and 27 min (16 k-points, 10 steps) on 16 vCPUs (AMD EPYC).", "VASP, r²SCAN single point with band energies (32 atoms, 3×3×3 k-mesh, bands at 51 k-points): 9.9 min on 16 vCPUs (Intel Xeon).", "Together these used 16 vCPU-hours."]}}